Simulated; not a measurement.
{"formula": "RbCoIrCl6", "space_group": "C2", "property": "orbital make-up of the electronic states", "method": {"name": "r²SCAN+U+rVV10 (U = 2.3 eV on Co), with Löwdin's projections of the states", "program": "our DFT code", "known_error": "In our tests on eleven compounds of Cr to Ni, VASP's U, which acts on other orbitals than our DFT code's, gave the d states 1 to 9 points more of the valence edge, in one made the lowest empty state another band's, and moved the d states' centre up by up to 0.4 eV and the anion's p down by up to 0.6 in the five where those were compared, while another choice of orbitals often changes a share by 10 to 60% of itself."}, "notes": ["Our DFT code projects the states on free atoms' orbitals, made orthogonal by Löwdin's method, and our own script averages over energy, so counts and shares are approximate.", "A shell's centre is the mean energy of the middle 80% of its filled states, over all its element's atoms, and its marks are the means around their 10% and 90% points. Its count includes its share of the bonds, so a formally empty shell has one too.", "Energies are from the valence-band top, and states are counted down to −12 eV, or −17 for Rb 4p and Cl 3p. A shell may have gaps between its marks, so its centre is a mean and needn't be a level. Weight in a distant band can pull a mark far out, and the centre too.", "The U lowers the filled states of the shell that it acts on and raises the empty ones, so these figures depend on its size.", "The shares of the highest filled and the lowest empty state are means over any states that are degenerate with them. Those within 0.3 eV can differ, since a flatter band nearby can outweigh that state.", "The rest of the states lies in shells that aren't named, such as most elements' outer s, or in no orbital, as between the atoms. Most metals' empty p shells aren't projected on, so their neighbours' counts and shares take in part of that weight.", "These states are calculated without spin–orbit coupling, which would split Ir 5d and Rb 4p.", "The remaining notes are on the crystal's structure and ground state.", "The crystal's structure is within 0.1 Å of space group P312.", "In our tests on five chlorides and bromides, the gap in r²SCAN with a U was up to 1.5 eV too narrow.", "With spin–orbit coupling a gap in r²SCAN+U+rVV10 is usually too narrow, so it needn't be nearer the real one than the gap without.", "r²SCAN+U+rVV10 can choose the wrong magnetic order, or give one to a crystal that really has none.", "With a U, an order of the d orbitals can distort a crystal far more than it really does."], "caution": "The crystal's structure or ground state is in some doubt; see the notes after the results.", "values": {"filled_shells": {"Rb 4p": {"electrons_per_atom": 6.0, "centre_eV": -10.05, "lower_mark_eV": -10.1, "upper_mark_eV": -10.0}, "Co 3d": {"electrons_per_atom": 7.2, "centre_eV": -3.76, "lower_mark_eV": -5.7, "upper_mark_eV": -1.4}, "Ir 5d": {"electrons_per_atom": 7.4, "centre_eV": -2.14, "lower_mark_eV": -5.2, "upper_mark_eV": -0.1}, "Cl 3p": {"electrons_per_atom": 5.5, "centre_eV": -3.22, "lower_mark_eV": -5.3, "upper_mark_eV": -1.3}}, "shares_within_0.3_eV_of_the_valence_band_top_percent": {"Ir 5d": 61, "Cl 3p": 35, "Co 3d": 1, "the rest": 2}, "shares_within_0.3_eV_of_the_conduction_band_bottom_percent": {"Co 3d": 81, "Ir 5d": 8, "Cl 3p": 8, "the rest": 3}, "shares_of_the_highest_filled_state_percent": {"Ir 5d": 58, "Cl 3p": 39, "Co 3d": 2, "the rest": 1}, "shares_of_the_lowest_empty_state_percent": {"Co 3d": 85, "Cl 3p": 6, "Ir 5d": 6, "the rest": 3}, "other_spins_edge_below_the_valence_band_top_eV": 0.02, "other_spins_edge_above_the_conduction_band_bottom_eV": 0.3, "top_and_bottom_have_opposite_spins": false}, "structure": {"cell": {"a": 6.166, "b": 10.752, "c": 7.358, "beta": 90.01}, "sites": [["Rb", "2a", 0, 0, 0], ["Co", "2b", 0, 0.6671, 0.5], ["Ir", "2b", 0, 0.334, 0.5], ["Cl", "4c", 0.1357, 0.4946, 0.6843], ["Cl", "4c", 0.1701, 0.1835, 0.6835], ["Cl", "4c", 0.1871, 0.8235, 0.6821]], "relaxed_in": "r²SCAN+U+rVV10 (U = 2.3 eV on Co)", "starting_structure": "a calculated one from the Alexandria database"}, "ground_state": {"method": "r²SCAN+U+rVV10", "program": "our DFT code", "energy_above_hull_meV_per_atom": 28, "magnetic_order": "ferromagnetic", "kind_of_order_is_decided_in_this_method": false}, "notes_on_the_results": {"notes": ["The highest energy at which Rb 4p holds most of the states is −9.95 eV, and the next band begins 3.90 eV above that.", "The remaining notes are on the crystal's structure and ground state.", "The crystal's relaxation began in space group P312 with 9 atoms in the primitive cell, and didn't keep that symmetry.", "The magnetic order is undecided, since the lowest states are too close to rank with confidence.", "The electrons with a U may settle in several states, and this is the lowest that a search found in this cell."]}, "run_times": {"this_property": ["Our DFT code, r²SCAN+U+rVV10 single point with density of states (9 atoms, 100 k-points, 968-point k-mesh for the density of states, spin-polarised): 1.7 min on 16 vCPUs (Intel Xeon)."]}}